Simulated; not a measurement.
{"property": "capture of carriers at a defect's level", "host": "wurtzite GaN", "formula": "GaN", "space_group": "P6_3mc", "defect": "Pt on a site of Ga", "symbol": "Pt_Ga", "level": "(+1/0)", "series": ["Capture at the levels of Pt_Ga in wurtzite GaN", "Capture at the (+1/0) level of Pt_Ga in wurtzite GaN, alone and with a neighbouring defect", "Capture at the (+1/0) level of defects on a site of Ga in wurtzite GaN", "Capture at the (+1/0) level of Pt on a cation's site, in several hosts"], "method": "Every value is calculated by DFT, and not measured, in our plane-wave PAW DFT code. Each is under its method's name: the screened hybrid HSE06; DD-r²SCAN, which is r²SCAN with a share of 1/ε∞ = 0.184 of unscreened exact exchange; the middle-range hybrid HISS; or plain r²SCAN, whose gap is too narrow. The cell has 156 sites, on r²SCAN's lattice, with one mean-value k-point and smooth cutoffs centred on 480 eV (HSE06 and HISS) and 570 eV (DD-r²SCAN and r²SCAN). Each charge's start came from a search of many sites, shapes and spins in r²SCAN and HSE06. HSE06 relaxed those starts. To find two states that a downhill path joins, one charge's structure is then given the other charge and relaxed. Each method relaxed both states at those spins, and followed each along the line through the minima, with closed shells kept unpolarised. Lower electronic states were searched for at both minima's structures, and not at the other points. The points take a looser SCF tolerance than the default, which moved a test's energy by under 0.2 meV. Where the carrier leaves its orbital on the defect, the difference of the two curves is extended as a straight line. Levels have Kumagai and Oba's correction (Phys. Rev. B 89, 195205), and count from that method's own band edges. The ions beyond the cell are added, as a second vibration that a point charge displaces, to the relaxation energies, Huang–Rhys factors, light, barriers and cross-sections. Cross-sections follow Alkauskas, Yan and Van de Walle (Phys. Rev. B 90, 075202), on each method's anharmonic curves. All take HSE06's electron–phonon coupling with the bands within 26 meV of the edge, uncorrected for the cell's charge, and a point charge's Sommerfeld factor at HSE06's harmonic mean mass. That analysis is by our own code. There is no spin–orbit coupling, dispersion term, vibrational entropy or narrowing of the gap by vibrations.", "lab_check": {"result": "This kind missed most of the marks that were set before it was compared with measurements. Only its levels passed. The figures are HSE06's, mostly for Si, Ge and GaN, and no gate oxide or silicon nitride was checked.", "levels": "Passed in HSE06 and DD-r²SCAN, and missed in the other two. 55 of 57 were found, and missed by 0.13 eV on average (10% of the gap), and by up to 0.67. DD-r²SCAN's missed by 0.13, HISS's by 0.18 and r²SCAN's by 0.28. Differences within a host missed by 0.14 eV, which is 90% of their mean size, though those over 0.2 eV had the right sign in 93% of pairs. The only three in oxides (Ga₂O₃ and ZnO) were all about 0.4 eV too shallow (34 to 71% of their depth). HSE06's gaps of GaN and AlN are 8% too narrow, and the other hybrids' 5 to 16% too wide. Oxides' gaps may be further off.", "relaxation_energies": "Missed. 20 were too large by 0.17 eV on average (53% of the measured mean), as an offset and not a factor, and the other hybrids' were larger still. In GaN about 0.07 eV of that comes from how the measured ones are defined. Changes within a host were good to 28%, and those over 0.1 eV had the right sign in 96% of pairs. Ten phonon energies were 37% too low, largely as they leave out the ions beyond the cell.", "light": "Missed. All 16 energies were too low, by 0.45 eV on average (17%; DD-r²SCAN's missed by 12% and HISS's by 11%) and by up to 1.3 in ZnO, though changes over 0.2 eV within a host all had the right sign. Ten widths in GaN were within 11% on average, but their order was unreliable.", "cross_sections": "Missed badly. 30 of 44 got a value. The 16 that release under three times their relaxation energy were off by a median factor of 10, and by up to 10⁵. The other 14 were off by a median factor of about 6,000, and by up to 10¹⁰ or more, nearly all too low, as were all 7 at attractive centres.", "barriers": "Missed. The cross-sections' own had a value for only 11, which missed by 0.02 eV on average, or as much as their size. Of the 16 classical barriers on the curves, 8 were under 0.1 eV, and the rest were 0.12 to 2.3 eV. So a high barrier or a small cross-section here doesn't show that the real capture is slow."}, "known_error": "A random sample, of 69 levels of 25 defects, was repeated in HSE06 in a cell about twice as large, at one k-point. In gaps over 2 eV the levels moved by 0.3% of the gap on average, the relaxation energies by 1.5% of their mean and the barriers by 5% of theirs. In narrower gaps those were 1.3%, 7% and 27%, the last mostly in a few cases. Cross-sections typically moved under twofold, but at worst by over 10⁵ (in Ge). By the later, fuller set of those repeats, about one in nine distances between the minima, and one in seven Huang–Rhys factors, moved by 10% or more. Searching 26 crossings in all coordinates changed their barriers by about 20% of their mean, and lowered 5 by over 0.1 eV. In a small cell, VASP's HSE06 repeated 172 sums of the two relaxation energies to 0.3% of their mean in the wider gaps, and to 0.5% in the narrower. In one more it ended in another electronic state, and was 55% higher. A barrier that rests on an extended curve is rough. Searching 47 defects again, with three times the random moves, found a state that was over 0.1 eV lower at 5 of their 154 stable charges (3%), all in oxides.", "definitions": "Q is the mass-weighted distance along the straight line from the higher charge's minimum (x = 0) to the lower's (x = 1). A charge's relaxation energy is its energy at the other's structure above its own minimum. Its phonon energy is from the cell's curvature along Q about that minimum, and its Huang–Rhys factor counts the phonons in its relaxation. A barrier on the curves is the least classical energy at which the two states meet, with the carrier at its band's edge. Tunnelling or a crossing off the line can make a real activation energy far lower, and a repulsive centre's field adds to it. Marcus's is (released − λ)²/4λ, for the mean relaxation energy λ, where the two are within twofold. A capture is inverted if it releases more than the final charge's relaxation energy. Light's energies are vertical ones, between the level and that band's edge. They're given where they lie in the gap and both charges keep the carrier on the defect, and don't show that it glows. A width is at half height, for a Gaussian. It takes one vibration along the line for all those in the cell, and so is narrower than they would give wherever soft and stiff ones both take part. A cross-section is for direct capture by many phonons alone, into one final structure, and is the coefficient over √(3kT/m), with the density-of-states mass. It leaves out capture through excited or hydrogen-like states, other vibrations, Auger capture and light, so a real one can be far larger. The carrier is taken to be in its band, though many oxides trap holes by themselves. A host's atom between the sites, with an empty site beside it, has sometimes just swung aside by about 1 Å, with its bonds whole. A small v is a vacancy.", "band_gap_eV": {"HSE06": 3.21, "DD-r²SCAN": 3.69, "HISS": 4.06, "r²SCAN": 2.36}, "level_above_valence_band_eV": {"HSE06": 1.01, "DD-r²SCAN": 1.14, "HISS": 1.18, "r²SCAN": 0.63}, "distance_between_the_minima_u½Å": {"HSE06": 1.72, "DD-r²SCAN": 1.83, "HISS": 1.61, "r²SCAN": 1.95}, "longest_move_of_an_atom_Å": {"HSE06": 0.18, "DD-r²SCAN": 0.17, "HISS": 0.18, "r²SCAN": 0.16}, "part_of_each_relaxation_energy_from_ions_beyond_the_cell_eV": 0.14, "states": [{"charge": 1, "net_spin_μB": 2, "structure_in_HSE06": "One Pt lies on a 4-fold site of Ga, with 4 N at 1.99 to 2.07 Å.", "relaxation_energy_eV": {"HSE06": 0.53, "DD-r²SCAN": 0.53, "HISS": 0.59, "r²SCAN": 0.44}, "phonon_energy_meV": {"HSE06": 34, "DD-r²SCAN": 32, "HISS": 39, "r²SCAN": 27}, "Huang_Rhys_factor": {"HSE06": 13.0, "DD-r²SCAN": 14.0, "HISS": 13.0, "r²SCAN": 13.0}}, {"charge": 0, "net_spin_μB": 3, "structure_in_HSE06": "One Pt lies on a 4-fold site of Ga, with 4 N at 2.09 to 2.10 Å.", "relaxation_energy_eV": {"HSE06": 0.58, "DD-r²SCAN": 0.61, "HISS": 0.65, "r²SCAN": 0.53}, "phonon_energy_meV": {"HSE06": 35, "DD-r²SCAN": 34, "HISS": 40, "r²SCAN": 29}, "Huang_Rhys_factor": {"HSE06": 14.0, "DD-r²SCAN": 15.0, "HISS": 14.0, "r²SCAN": 15.0}}], "electron_capture": {"reaction": "Pt_Ga(+1) + e⁻ → Pt_Ga(0)", "centre": "attractive", "energy_released_eV": {"HSE06": 2.2, "DD-r²SCAN": 2.55, "HISS": 2.88, "r²SCAN": 1.74}, "Marcus's_barrier_eV": {"HSE06": 1.22, "DD-r²SCAN": 1.72, "HISS": 2.08, "r²SCAN": 0.81}, "emitted_light_eV": {"HSE06": 1.62, "DD-r²SCAN": 1.94, "HISS": 2.23, "r²SCAN": 1.21}, "its_width_at_0_K_eV": {"HSE06": 0.4, "DD-r²SCAN": 0.41, "HISS": 0.44, "r²SCAN": 0.37}, "absorbed_light_that_frees_the_carrier_eV": {"HSE06": 2.73, "DD-r²SCAN": 3.08, "HISS": 3.47, "r²SCAN": 2.18}, "doubts_on_the_cross_section": "In HSE06 the capture releases over three times its relaxation energy, where one vibration gives far too little, and other routes usually take over. An attractive centre often captures much faster through its hydrogen-like states.", "direct_multiphonon_cross_section_at_300_K_cm²": {"HSE06": 3.3e-23, "DD-r²SCAN": "under 1e-24", "HISS": "under 1e-24", "r²SCAN": 4.2e-20}, "in_HSE06": {"coupling_eV_per_u½Å": 0.016, "coupling_taken_at": "Pt_Ga(0)", "Sommerfeld_factor_at_300_K": 7.4, "coefficient_at_300_K_cm³_per_s": 8.7e-16, "cross_section_cm²": {"150 K": 3.9e-24, "450 K": 4.1e-22}, "its_activation_energy_near_300_K_eV": 0.13}}, "hole_capture": {"reaction": "Pt_Ga(0) + h⁺ → Pt_Ga(+1)", "centre": "neutral", "energy_released_eV": {"HSE06": 1.01, "DD-r²SCAN": 1.14, "HISS": 1.18, "r²SCAN": 0.63}, "barrier_rests_on_an_extended_curve_in": "HSE06, DD-r²SCAN, HISS and r²SCAN", "barrier_on_the_curves_eV": {"r²SCAN": 0.02}, "Marcus's_barrier_eV": {"HSE06": 0.09, "DD-r²SCAN": 0.15, "HISS": 0.13, "r²SCAN": 0.01}, "emitted_light_eV": {"HSE06": 0.48, "DD-r²SCAN": 0.61, "HISS": 0.59, "r²SCAN": 0.18}, "its_width_at_0_K_eV": {"HSE06": 0.37, "DD-r²SCAN": 0.36, "HISS": 0.4}, "absorbed_light_that_frees_the_carrier_eV": {"HSE06": 1.6, "DD-r²SCAN": 1.75, "HISS": 1.82, "r²SCAN": 1.15}, "direct_multiphonon_cross_section_at_300_K_cm²": {"HSE06": 1e-17, "DD-r²SCAN": 2.2e-18, "HISS": 3.8e-18, "r²SCAN": 1.2e-16}, "its_range_among_the_hybrids_in_decades": 0.7, "in_HSE06": {"coupling_eV_per_u½Å": 0.0035, "coupling_taken_at": "Pt_Ga(+1)", "Sommerfeld_factor_at_300_K": 1.0, "coefficient_at_300_K_cm³_per_s": 1e-10, "cross_section_cm²": {"150 K": 8.2e-18, "450 K": 1.4e-17}, "its_activation_energy_near_300_K_eV": 0.02}}, "agreement_between_methods": {"the_level_lies": {"in the gap's lower half": "HSE06, DD-r²SCAN, HISS and r²SCAN"}, "the_lower_barrier_on_the_curves_is": {"the hole's": "HSE06, DD-r²SCAN, HISS and r²SCAN"}, "the_electron's_capture_is": {"inverted": "HSE06, DD-r²SCAN, HISS and r²SCAN"}, "the_hole's_capture_is": {"inverted": "HSE06, DD-r²SCAN, HISS and r²SCAN"}, "range_of_λ_among_the_hybrids_as_percent_of_its_mean": 11}, "atoms_in_HSE06": {"orbital_that_takes_the_carrier": "By Löwdin's projections at x = 0.5 and one k-point, which can make like atoms differ, it has 40% on Pt1 (mostly d), 27% on N1 (mostly p), 7% on N2 (mostly p) and 6% on N3 (mostly p), and 3% on the half of the atoms that is furthest from the defect.", "bonds_and_near_distances_that_change_most_Å_from_+1_to_0": ["N1–Pt1 1.985 → 2.094", "N1–Ga4 2.003 → 1.930", "Ga2–N1 1.997 → 1.930", "N1–Ga3 1.994 → 1.930", "N2–Pt1 2.040 → 2.095", "Ga1–N2 1.989 → 1.938"], "columns": "atom | place at x = 0, in Å from the defect's middle | move to x = 1, in Å | moments at x = 0 and 1, in μB | Bader charges likewise", "nearest_atoms": ["Pt1 | 0.00 0.00 0.00 | 0.00 0.02 0.07 | 0.91 1.54 | 0.93 0.77", "N1 | 0.00 0.01 1.99 | 0.00 0.01 0.18 | 0.04 0.23 | -1.32 -1.49", "N2 | -1.71 -0.96 -0.58 | 0.00 -0.01 -0.06 | 0.23 0.25 | -1.42 -1.48", "N3 | 1.72 -0.96 -0.58 | 0.00 -0.01 -0.05 | 0.24 0.26 | -1.43 -1.48", "N4 | 0.01 1.98 -0.59 | 0.00 0.01 -0.04 | 0.26 0.26 | -1.44 -1.48", "Ga1 | -1.61 -0.91 -2.56 | 0.01 0.01 -0.01 | 0.01 0.02 | 1.69 1.69", "Ga2 | 1.64 -0.93 2.65 | -0.02 0.01 0.03 | 0.01 0.02 | 1.69 1.69", "Ga3 | -1.63 -0.93 2.65 | 0.02 0.01 0.03 | 0.01 0.02 | 1.69 1.69", "Ga4 | 0.00 1.90 2.64 | 0.00 -0.02 0.04 | 0.01 0.02 | 1.69 1.69"]}, "curves_in_HSE06": {"columns": "x | Q in u½Å | the cell's energy in eV above its own minimum, of Pt_Ga(+1) | of Pt_Ga(0). Brackets mark a point that the curve leaves out, as one charge's electrons are changing their state there or before it, and a dash one that wasn't obtained.", "points": ["-2.40 | -4.14 | 2.615 | (5.121)", "-1.79 | -3.08 | 1.411 | 3.495", "-1.19 | -2.06 | 0.610 | 2.152", "0.00 | 0.00 | 0.000 | 0.440", "0.25 | 0.43 | 0.025 | 0.246", "0.50 | 0.86 | 0.099 | 0.109", "0.75 | 1.29 | 0.219 | 0.027", "1.00 | 1.72 | 0.384 | 0.000", "1.57 | 2.70 | (0.822) | 0.136", "2.20 | 3.79 | – | 0.592", "2.86 | 4.92 | – | 1.388", "3.57 | 6.15 | – | 2.582"]}, "host_crystal": {"primitive_cell_Å": ["3.1839 0.0000 0.0000", "-1.5920 2.7574 0.0000", "0.0000 0.0000 5.1846"], "supercell_matrix": [[3, -1, 1], [-2, -3, 2], [1, -2, -2]], "nearest_image_Å": 12.6, "means_over_directions_in_r²SCAN": {"optical_permittivity": 5.43, "static_permittivity": 9.95, "mean_longitudinal_optical_phonon_meV": 91}, "masses_of_one_band_and_valley_in_HSE06": {"electron": {"density_of_states": 0.2, "harmonic_mean": 0.2}, "hole": {"density_of_states": 1.4, "harmonic_mean": 0.51}}}, "run_times": ["HSE06 relaxation and search for lower electronic states in our DFT code, 3 runs (156 atoms): 21 to 61 s each on one H200.", "HSE06 in our DFT code: both charges' relaxations, the points of both curves, and the searches for lower electronic states (156 atoms): 240 s on one H200.", "HSE06 relaxation of the perfect supercell, and band edges in the primitive cell, in our DFT code (156 atoms): 19 s on one H200.", "HSE06 electron–phonon couplings with the band edges in our DFT code (156 atoms): 145 s on one H200.", "DD-r²SCAN in our DFT code: both charges' relaxations, the points of both curves, and the searches for lower electronic states (156 atoms): 342 s on one H200.", "DD-r²SCAN relaxation of the perfect supercell, and band edges in the primitive cell, in our DFT code (156 atoms): 23 s on one H200.", "HISS in our DFT code: both charges' relaxations, the points of both curves, and the searches for lower electronic states (156 atoms): 271 s on one H200.", "HISS relaxation of the perfect supercell, and band edges in the primitive cell, in our DFT code (156 atoms): 28 s on one H200.", "r²SCAN in our DFT code: both charges' relaxations, the points of both curves, and the searches for lower electronic states (156 atoms): 925 s on 32 vCPUs (AMD EPYC).", "r²SCAN relaxation of the perfect supercell, and band edges in the primitive cell, in our DFT code (156 atoms): 24 s on 32 vCPUs (AMD EPYC)."]}